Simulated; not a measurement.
{"material": "amorphous Si₈₈Mg₁₂ oxynitride with 59% N", "nominal_atomic_percent": {"Mg": 4.89, "N": 34.94, "O": 24.28, "Si": 35.89}, "how_its_cells_were_made": "The learned potential PET-MAD-S 1.6 cooled 6 melts of about 102 atoms (starting temperature 3700 to 4100 K) at 81 to 91 K/ps, with its pressure corrected to DFT's, to 45% of their starting temperature, and then to 300 K in a few ps. VASP, in r²SCAN+rVV10 without spin, then relaxed each glass's atoms and volume at 0 K. Springs kept the hot anions from pairing. So fast a quench leaves more disorder than a real glass has, and the composition may really crystallise or unmix.", "cell": "Number 2 of 6. One cell's values scatter about the glass's.", "atoms_in_the_cell": {"Mg": 5, "N": 34, "O": 24, "Si": 35}, "structure": {"method": "A learned potential's quench, last relaxed in r²SCAN+rVV10 by our DFT code.", "cubic_cell_side_angstrom": 10.372, "positions_angstrom": {"Mg": [[8.2, 4.08, 7.36], [0.33, 3.07, 5.95], [10.24, 5.19, 8.96], [9.99, 0.34, 0.96], [5.62, 3.38, 9.57]], "N": [[7.75, 0.1, 5.24], [0.16, 9.89, 4.44], [4.51, 3.61, 5.11], [10.17, 7.42, 5.66], [5.32, 10.08, 4.59], [8.74, 0.93, 8.37], [0.49, 1.67, 9.87], [3.73, 0.84, 3.15], [6.43, 0.6, 1.91], [8.11, 5.03, 4.73], [6.69, 7.52, 1.34], [7.22, 7.77, 4.19], [1.97, 3.33, 4.27], [2.46, 8.36, 9.64], [4.13, 7.9, 2.75], [5.95, 5.22, 3.51], [9.18, 8.93, 2.13], [9.12, 2.15, 5.32], [2.63, 8.78, 4.86], [2.29, 3.91, 6.62], [3.1, 5.93, 4.46], [7.81, 3.47, 1.94], [6.68, 2.27, 3.86], [1.95, 2.43, 1.63], [4.73, 4.12, 7.95], [1.19, 7.54, 3.1], [6.03, 1.38, 9.64], [4.79, 9.38, 0.27], [9.23, 6.38, 2.85], [6.01, 5.82, 6.24], [7.76, 3.41, 9.29], [3.03, 1.01, 5.79], [1.31, 10.07, 1.93], [4.55, 6.72, 0.11]], "O": [[2.98, 0.8, 0.3], [0.95, 1.46, 7.23], [3.21, 0.17, 8.33], [9.09, 1.12, 2.91], [9.32, 5.15, 0.25], [0.37, 7.15, 8.43], [6.22, 8.45, 6.57], [10.09, 9.31, 9.73], [6.75, 2.99, 6.47], [7.42, 9.52, 9.88], [0.37, 5.05, 5.07], [2.76, 3.18, 9.37], [1.26, 9.37, 6.95], [10.04, 3.44, 7.85], [0.59, 7.0, 0.56], [1.16, 4.97, 2.18], [6.65, 6.86, 8.77], [4.24, 7.31, 7.84], [6.53, 5.0, 0.32], [2.52, 5.65, 8.82], [8.7, 8.58, 7.67], [8.39, 1.41, 0.58], [8.92, 5.84, 7.48], [3.71, 4.21, 2.46]], "Si": [[9.53, 6.07, 4.54], [7.46, 1.86, 5.39], [3.46, 6.98, 9.23], [6.16, 0.03, 0.25], [3.09, 2.7, 5.44], [1.98, 4.87, 5.16], [8.06, 7.75, 2.5], [9.26, 0.62, 4.5], [7.78, 1.72, 2.12], [3.61, 10.18, 4.62], [6.66, 9.15, 5.14], [5.46, 4.14, 6.45], [8.68, 9.65, 8.87], [4.35, 4.83, 3.82], [9.57, 7.27, 7.26], [6.77, 6.16, 4.71], [0.39, 6.41, 2.06], [2.48, 0.83, 2.01], [0.33, 9.08, 2.86], [0.94, 8.77, 5.45], [0.79, 8.06, 9.74], [8.03, 4.25, 0.39], [5.5, 0.88, 3.3], [3.08, 4.24, 8.14], [2.14, 3.75, 2.59], [4.92, 7.94, 1.34], [3.39, 9.8, 9.78], [7.67, 1.76, 9.47], [2.15, 0.36, 7.12], [5.79, 7.11, 7.38], [7.21, 4.02, 3.44], [6.25, 6.55, 10.33], [2.84, 7.53, 3.66], [10.2, 1.88, 8.39], [1.95, 2.19, 10.33]]}}, "density": {"method": "The volume that VASP's r²SCAN+rVV10 gave after the learned potential's quench.", "known_error": "It was 4% from the measured density (root mean square) in 45 oxide glasses and dense films.", "g_per_cm3": 2.92}, "thermal_conductivity": {"method": "Calculated by the harmonic theory of Allen and Feldman, in r²SCAN+rVV10 without spin, by our plane-wave PAW DFT code. That relaxed the cell's atoms again at its volume, to 0.003 eV/Å, and found its force constants by perturbation theory, at 500 eV and Γ. They were interpolated to 4×4×4 wavevectors, with the long-ranged forces of the Born charges. A mode's diffusivity sums its couplings to the others by the heat flux, and we gave that sum's delta function a Gaussian's standard deviation of 1.7 meV, which is four spacings of the lower half of the modes. The modes have Bose–Einstein statistics, and the structure is frozen at every temperature. Anharmonicity, the long free paths of sound waves, any electrons' heat and a film's interfaces are left out.", "known_error": "It usually reads low, and it failed its check on films. For about 55 bulk oxide glasses at room temperature, it gave a median 0.8 of the measured value, and 0.65 to 1.1 for eight in ten. About a quarter of those were measured as diffusivities, which we multiplied by our own heat capacities. For 19 oxide and nitride films the median was 0.8 too, but that range was 0.5 to 1.6, and it predicted the changes between one laboratory's films no better than assuming none. In–Zn and In–Ga–Zn oxides read 0.45 to 0.75, and no oxide of Hf or Zr could be checked. Other temperatures are nearly unchecked, and the cold values can be much lower still, as Si₃N₄'s was at 100 K.", "cautions": ["Some of these results are doubtful; see the notes after them."], "at_300_k_w_per_m_k": 1.28, "along_x_y_and_z_at_300_k_w_per_m_k": [1.25, 1.35, 1.23], "by_temperature_w_per_m_k": {"100 K": 0.493, "150 K": 0.779, "200 K": 0.995, "250 K": 1.16, "300 K": 1.28, "400 K": 1.44, "500 K": 1.54, "600 K": 1.6}, "notes_on_the_results": {"cautions": ["In this cell, halving or doubling the Gaussian changes the value at 100 K by 12%."]}}, "dielectric_response": {"method": "Perturbation theory in r²SCAN+rVV10 by our DFT code, on a shifted 2×2×2 mesh, with the ions' part from the harmonic modes at Γ. One soft mode can dominate that part in a cell.", "known_error": "These weren't themselves checked against measurements. In 356 oxide cells both constants were a median 2% above those of a method in VASP, whose static constant erred by about 25% against measured oxides. That one was 1.6 to 1.8 times too high for five of nine films with much La or Zr, and only 0.4 to 0.6 of the four highest measured constants, those of Nb₂O₅, SrTa₂O₆, LaLuO₃ and a bismuth borate.", "electronic_dielectric_constant": 3.41, "static_dielectric_constant": 7.58, "mean_born_charges_e": {"Mg": 2.16, "N": -2.27, "O": -1.96, "Si": 3.24}}, "run_times": ["r²SCAN+rVV10 relaxation, perturbation theory with a field and Allen–Feldman sums in our DFT code (98 atoms): 309 s on 16 vCPUs (AMD EPYC)."]}